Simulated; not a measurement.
{"formula": "La2Al2GeS8", "space_group": "Cmc2_1", "property": "band gap under pressure", "method": {"name": "r²SCAN, from cells of slightly less and more volume with the shape and atoms relaxed, at 0 K", "program": "dft", "known_error": "In our tests of r²SCAN on nine mostly stiff crystals without moments, the gap's dE/d ln V was on average 1.0 eV from the measured one and its dE/dP 7 meV per GPa, though a soft crystal's error per GPa can be many times that."}, "notes": ["The remaining notes are on the crystal's structure and ground state.", "The gap in r²SCAN is typically 20 to 30% too narrow, by our tests."], "caution": "Some of these results are doubtful; see the notes after them.", "values": {"gap_slope_with_pressure_meV_per_GPa": -2.1, "gap_slope_with_log_volume_eV": 0.11, "least_direct_gap_slope_with_log_volume_eV": -0.94, "hydrostatic_bulk_modulus_GPa": 50.5}, "structure": {"cell": {"a": 17.71, "b": 5.822, "c": 11.518}, "sites": [["La", "8b", 0.1381, 0.0388, 0], ["Al", "8b", 0.1937, 0.4937, 0.2923], ["Ge", "4a", 0, 0.4215, 0.726], ["S", "4a", 0, 0.2035, 0.5706], ["S", "4a", 0, 0.2334, 0.8921], ["S", "8b", 0.0919, 0.3101, 0.2235], ["S", "8b", 0.1902, 0.1327, 0.7423], ["S", "8b", 0.1916, 0.4642, 0.4835]], "relaxed_in": "r²SCAN", "starting_structure": "a guess, made by putting other elements into another crystal's structure, and relaxing or resizing it with learned potentials"}, "ground_state": {"method": "r²SCAN", "program": "dft", "energy_above_hull_meV_per_atom": 0, "band_gap_eV": 2.19, "magnetic_order": "none"}, "notes_on_the_results": {"notes": ["With 2% less and more volume (steps of 0.02 in ln V), and the shape and atoms relaxed, the pressure changes by +1.05 and −0.97 GPa, which is a bulk modulus of 50.5 GPa. Each 1% of volume changes a by 0.17%, b by 0.24% and c by 0.58%.", "The r²SCAN gap changes by −5 meV when squeezed and by −1 meV when stretched, so dE/d ln V is 0.11 eV and dE/dP is −2.1 meV per GPa. The two sides differ, so that slope is rough.", "The least direct gap changes by +17 meV when squeezed and by −21 meV when stretched, so its dE/d ln V is −0.94 eV and its dE/dP is 18.6 meV per GPa.", "A slope of under 1 eV in the volume is within the method's error, so even its sign is unsure."]}, "run_times": {"this_property": ["r²SCAN relaxation in a fixed cell, 6 runs (26 atoms, 80 k-points): from 31 s (3 steps) to 51 s (5 steps) on 16 vCPUs (AMD EPYC), summing to 4.2 min.", "r²SCAN single point with band energies, 3 runs (26 atoms, 16 k-points, bands at 47 k-points): 17 to 22 s each on 16 vCPUs (AMD EPYC), summing to 59 s.", "Together these used 82 vCPU-minutes."]}}